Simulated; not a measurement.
{"material": "amorphous Si₉₂B₈ oxynitride with 92% N", "family": "silicate glasses and oxynitrides", "design": {"base": "Si", "second": "B", "second_percent": 8, "third": null, "third_percent": 0, "fourth": null, "fourth_percent": 0, "nitrogen": 92}, "nominal_atomic_percent": {"B": 3.42, "N": 52.73, "O": 4.58, "Si": 39.27}, "method": "One cell of this glass, which learned potentials quenched from the melt and DFT then relaxed. One cell's values scatter about the glass's. Springs kept the hot anions from pairing. So fast a quench leaves more disorder than a real glass has, and the composition may really crystallise or unmix. VASP then calculated the cells in r²SCAN+rVV10 at one k-point, without spin. A learned potential proposes how the ions follow a strain or a field, and directions in which it slides are pinned. That can leave one cell's modulus a fifth too high. The moduli are Voigt's averages, an upper bound. Neighbours are counted within 1.32 times the cation's usual distance to its three nearest anions, and their means are over the cations. The mean bond length averages each kind of bond's median. The formation energy is from the elements' crystals and molecules, with no correction. The electrons' responses are plain r²SCAN's. The spectrum is of independent electrons on a finer mesh, with the empty bands raised by HSE06's shift. Tauc's line is fitted where α is 30,000 to 200,000 per cm, and no gap is given where it ends well below the cells' lowest transitions. The index is at 633 nm, from ε∞ in a finite field, with that spectrum's dispersion.", "check_against_measurements": {"summary": "Against measurements on dense films and bulk glasses of oxides and oxynitrides, this method's mean error, and its root-mean-square error in a change, were: density 1% low and 5% (45 cases); Young's modulus 18% low and 21% (29 cases); index 1% high and 3% (34 cases); dielectric constant κ 3% low and 37% (76 cases); Tauc gap 13% low and 23% (31 cases, and 1 with no value). Over amorphous materials of all sorts, they were 1% high and 2% for 50 bond lengths, and 1% high and 13% for 53 coordination numbers. No formation energy or thermal conductivity was compared.", "properties": {"density": {"bar": "met", "least_change_taken_as_resolved": "12%"}, "Young's modulus": {"bar": "missed, with an error in a change of 21% (23% among films), against a bar of 11% and 64% for predicting no change", "least_change_taken_as_resolved": "26%"}, "refractive index": {"bar": "missed, with an error in a change of 4.1% among films, against a bar of 3.5% and 19% for predicting no change", "least_change_taken_as_resolved": "7%"}, "dielectric constant κ": {"bar": "missed, with an error in a change of 37% (45% among films), against a bar of 15% and 90% for predicting no change", "least_change_taken_as_resolved": "45%"}, "Tauc gap": {"bar": "missed, with an error in a change of 23%, against a bar of 9% and 39% for predicting no change", "least_change_taken_as_resolved": "26%"}, "mean bond length": {"bar": "missed, with an error in a change of 2.7% among films, against a bar of 2% and 22% for predicting no change", "least_change_taken_as_resolved": "4%"}, "mean coordination number": {"bar": "missed, with an error in a change of 13% (15% among films), against a bar of 10% and 69% for predicting no change", "least_change_taken_as_resolved": "17%"}}}, "atoms_in_the_cell": {"B": 4, "N": 52, "O": 4, "Si": 38}, "density_g_per_cm3": 2.973, "youngs_modulus_gpa": 243.595, "mean_coordination": 3.905, "mean_bond_length_angstrom": 1.716, "formation_energy_ev_per_atom": -1.166, "static_dielectric_constant": 8.781, "refractive_index": 2.008, "tauc_gap_ev": 4.312, "bulk_modulus_gpa": 160.443, "shear_modulus_gpa": 97.676, "electronic_dielectric_constant": 3.92, "hse06_gap_between_levels_at_gamma_ev": 4.297, "failures": [], "structure_from_the_learned_potential": {"cubic_cell_side_angstrom": 10.214, "positions_angstrom": {"B": [[9.168, 8.257, 0.102], [0.622, 7.47, 8.596], [9.393, 0.275, 9.023], [5.615, 1.38, 5.794]], "N": [[5.816, 4.147, 3.947], [5.28, 1.08, 0.15], [2.942, 3.692, 4.364], [5.137, 3.972, 10.017], [9.688, 2.301, 6.337], [6.996, 6.311, 4.777], [3.799, 9.162, 8.295], [5.989, 8.508, 0.059], [7.191, 6.077, 9.575], [8.05, 4.024, 5.937], [9.259, 4.44, 8.39], [7.846, 9.034, 5.35], [3.887, 4.948, 2.153], [2.648, 10.065, 0.399], [9.684, 0.204, 3.048], [1.253, 10.14, 7.899], [0.609, 7.563, 7.132], [9.03, 2.145, 1.178], [7.255, 10.193, 1.968], [2.392, 5.035, 0.105], [3.312, 2.519, 1.553], [0.934, 3.502, 2.477], [0.352, 9.771, 5.253], [8.383, 4.863, 2.678], [4.307, 6.498, 3.993], [3.487, 4.027, 7.062], [1.818, 7.75, 9.365], [9.397, 7.643, 4.007], [9.261, 9.719, 0.072], [9.749, 4.533, 0.655], [1.764, 7.071, 4.654], [4.438, 6.47, 8.973], [8.254, 6.524, 6.88], [0.641, 6.289, 2.063], [9.845, 1.705, 8.933], [3.515, 7.492, 1.233], [5.257, 1.415, 4.342], [4.53, 1.215, 6.748], [9.585, 7.332, 9.247], [8.961, 9.815, 7.688], [3.049, 2.143, 9.135], [5.835, 5.198, 7.339], [2.38, 1.083, 3.712], [1.943, 2.2, 6.658], [8.516, 7.503, 1.198], [6.023, 9.0, 7.377], [6.986, 1.253, 6.306], [3.209, 6.652, 6.511], [3.883, 9.201, 5.24], [6.162, 6.446, 2.045], [1.614, 8.842, 2.812], [0.854, 4.827, 6.174]], "O": [[7.817, 2.266, 4.002], [6.341, 2.72, 1.875], [7.408, 2.926, 9.558], [4.221, 9.714, 2.54]], "Si": [[6.125, 2.615, 0.275], [5.197, 8.288, 8.742], [0.78, 7.395, 3.351], [9.584, 4.024, 6.748], [4.465, 9.722, 6.841], [8.807, 0.478, 1.571], [3.512, 1.347, 0.255], [6.075, 10.006, 0.909], [0.23, 9.237, 6.867], [7.106, 5.372, 6.217], [2.349, 2.682, 3.025], [5.805, 5.248, 9.083], [4.467, 6.543, 2.282], [1.154, 4.831, 1.305], [2.941, 6.662, 10.03], [7.46, 9.83, 6.819], [8.618, 6.076, 8.515], [8.229, 7.341, 5.305], [9.414, 3.479, 2.103], [1.463, 6.446, 6.182], [8.135, 2.35, 5.638], [2.304, 9.413, 9.039], [6.889, 5.421, 3.339], [4.159, 5.538, 7.299], [4.182, 4.719, 3.817], [9.083, 3.096, 9.699], [3.404, 7.496, 5.011], [1.065, 0.007, 3.732], [3.954, 0.291, 4.008], [2.901, 9.02, 1.722], [3.688, 4.015, 0.754], [2.19, 3.718, 5.939], [3.421, 2.33, 7.567], [9.138, 9.356, 4.294], [6.284, 2.536, 3.465], [9.22, 5.982, 1.623], [0.595, 1.568, 7.466], [6.921, 7.171, 0.712]]}}, "structure_relaxed_by_dft": {"cubic_cell_side_angstrom": 10.205, "positions_angstrom": {"B": [[9.158, 8.249, 0.115], [0.612, 7.467, 8.591], [9.382, 0.281, 9.024], [5.619, 1.391, 5.782]], "N": [[5.807, 4.12, 3.941], [5.275, 1.08, 0.16], [2.928, 3.681, 4.358], [5.139, 3.975, 10.013], [9.698, 2.307, 6.316], [6.979, 6.3, 4.771], [3.797, 9.145, 8.283], [5.971, 8.503, 0.072], [7.187, 6.085, 9.572], [8.045, 4.017, 5.938], [9.258, 4.444, 8.392], [7.838, 9.031, 5.345], [3.873, 4.928, 2.139], [2.643, 10.054, 0.385], [9.672, 0.209, 3.043], [1.257, 10.135, 7.88], [0.604, 7.562, 7.133], [9.017, 2.146, 1.166], [7.24, 10.193, 1.985], [2.38, 5.019, 0.088], [3.297, 2.504, 1.557], [0.923, 3.493, 2.474], [0.341, 9.763, 5.245], [8.365, 4.86, 2.677], [4.29, 6.471, 3.986], [3.515, 4.027, 7.036], [1.814, 7.728, 9.35], [9.386, 7.63, 4.003], [9.246, 9.718, 0.075], [9.733, 4.527, 0.66], [1.762, 7.073, 4.654], [4.434, 6.465, 8.975], [8.253, 6.512, 6.867], [0.641, 6.283, 2.059], [9.849, 1.707, 8.926], [3.5, 7.477, 1.234], [5.264, 1.396, 4.329], [4.542, 1.216, 6.746], [9.579, 7.335, 9.256], [8.956, 9.817, 7.688], [3.076, 2.184, 9.142], [5.838, 5.214, 7.338], [2.381, 1.079, 3.711], [1.948, 2.213, 6.68], [8.497, 7.504, 1.212], [6.028, 8.998, 7.38], [6.988, 1.255, 6.293], [3.212, 6.647, 6.51], [3.89, 9.19, 5.229], [6.142, 6.428, 2.041], [1.611, 8.839, 2.811], [0.865, 4.828, 6.187]], "O": [[7.83, 2.27, 3.992], [6.355, 2.729, 1.864], [7.407, 2.92, 9.536], [4.221, 9.71, 2.52]], "Si": [[6.122, 2.615, 0.266], [5.197, 8.282, 8.739], [0.781, 7.387, 3.348], [9.581, 4.034, 6.748], [4.466, 9.714, 6.835], [8.789, 0.483, 1.569], [3.51, 1.342, 0.256], [6.052, 9.996, 0.932], [0.221, 9.227, 6.857], [7.101, 5.364, 6.209], [2.34, 2.675, 3.018], [5.809, 5.247, 9.085], [4.449, 6.523, 2.277], [1.148, 4.822, 1.301], [2.93, 6.647, 10.023], [7.458, 9.835, 6.816], [8.614, 6.081, 8.514], [8.21, 7.334, 5.291], [9.389, 3.473, 2.11], [1.463, 6.452, 6.184], [8.141, 2.351, 5.632], [2.298, 9.392, 9.018], [6.868, 5.408, 3.332], [4.163, 5.54, 7.302], [4.177, 4.69, 3.807], [9.084, 3.092, 9.696], [3.407, 7.483, 5.008], [1.06, 0.01, 3.729], [3.955, 0.287, 4.001], [2.889, 9.009, 1.712], [3.67, 3.991, 0.731], [2.196, 3.721, 5.938], [3.441, 2.337, 7.564], [9.123, 9.349, 4.281], [6.287, 2.514, 3.451], [9.203, 5.98, 1.626], [0.601, 1.573, 7.461], [6.907, 7.169, 0.723]]}}, "run_times": ["melt and quench on the learned potential PET-MAD-S 1.6, 6 runs (98 to 101 atoms): 3,693 to 3,912 s each on 4 vCPUs (AMD EPYC).", "r²SCAN+rVV10 relaxation in VASP, 6 runs (98 to 101 atoms): 183 to 563 s each on 16 vCPUs (AMD EPYC, Intel Xeon).", "r²SCAN response to a field in VASP, 4 runs (98 to 101 atoms): 430 to 2,833 s each on 16 vCPUs (AMD EPYC, Intel Xeon).", "r²SCAN+rVV10 force constants in VASP, 4 runs (98 to 101 atoms): 378 to 802 s each on 16 vCPUs (AMD EPYC, Intel Xeon).", "r²SCAN+rVV10 elastic constants in VASP, 6 runs (98 to 101 atoms): 443 to 3,295 s each on 16 vCPUs (AMD EPYC, Intel Xeon).", "HSE06 levels in VASP, 4 runs (98 to 101 atoms): 60 to 105 s each on 16 vCPUs (AMD EPYC, Intel Xeon).", "r²SCAN optical spectrum in VASP, 4 runs (98 to 101 atoms): 206 to 462 s each on 16 vCPUs (AMD EPYC, Intel Xeon)."]}